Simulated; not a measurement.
{"material": "amorphous Al₅₂B₃₉Si₉ oxynitride with 43% N", "family": "silicate glasses and oxynitrides", "design": {"base": "Al", "second": "B", "second_percent": 39, "third": "Si", "third_percent": 9, "fourth": null, "fourth_percent": 0, "nitrogen": 43}, "nominal_atomic_percent": {"Al": 22.89, "B": 17.17, "N": 24.07, "O": 31.91, "Si": 3.96}, "method": "One cell of this glass, which learned potentials quenched from the melt and DFT then relaxed. One cell's values scatter about the glass's. Springs kept the hot anions from pairing. So fast a quench leaves more disorder than a real glass has, and the composition may really crystallise or unmix. VASP then calculated the cells in r²SCAN+rVV10 at one k-point, without spin. A cell counts as relaxed if no force is over 0.15 eV/Å. A learned potential proposes how the ions follow a strain or a field, and directions in which it slides are pinned. That can leave one cell's modulus a fifth too high. The moduli are Voigt's averages, an upper bound. Neighbours are counted within 1.32 times the cation's usual distance to its three nearest anions, and their means are over the cations. The mean bond length averages each kind of bond's median. The formation energy is from the elements' crystals and molecules, whose runs had their own cutoff and k-meshes, with no correction. The electrons' responses are plain r²SCAN's. The spectrum is of independent electrons on a finer mesh, with the empty bands raised by HSE06's shift. Tauc's line is fitted where α is 30,000 to 200,000 per cm, and no gap is given where it ends well below the cells' lowest transitions. The index is at 633 nm, from ε∞ in a finite field, with that spectrum's dispersion.", "check_against_measurements": {"summary": "Against measurements on dense films and bulk glasses of oxides and oxynitrides, this method's mean error, and its root-mean-square error in a change, were: density 1% low and 5% (45 cases); Young's modulus 18% low and 21% (29 cases); index 1% high and 3% (34 cases); dielectric constant κ 3% low and 37% (76 cases); Tauc gap 13% low and 23% (31 cases, and 1 with no value). Over amorphous materials of all sorts, they were 1% high and 2% for 50 bond lengths, and 1% high and 13% for 53 coordination numbers. No formation energy or thermal conductivity was compared.", "properties": {"density": {"bar": "met", "least_change_taken_as_resolved": "12%"}, "Young's modulus": {"bar": "missed, with an error in a change of 21% (23% among films), against a bar of 11% and 64% for predicting no change", "least_change_taken_as_resolved": "26%"}, "refractive index": {"bar": "missed, with an error in a change of 4.1% among films, against a bar of 3.5% and 19% for predicting no change", "least_change_taken_as_resolved": "7%"}, "dielectric constant κ": {"bar": "missed, with an error in a change of 37% (45% among films), against a bar of 15% and 90% for predicting no change", "least_change_taken_as_resolved": "45%"}, "Tauc gap": {"bar": "missed, with an error in a change of 23%, against a bar of 9% and 39% for predicting no change", "least_change_taken_as_resolved": "26%"}, "mean bond length": {"bar": "missed, with an error in a change of 2.7% among films, against a bar of 2% and 22% for predicting no change", "least_change_taken_as_resolved": "4%"}, "mean coordination number": {"bar": "missed, with an error in a change of 13% (15% among films), against a bar of 10% and 69% for predicting no change", "least_change_taken_as_resolved": "17%"}}}, "caution": "Some of these results are doubtful; see the notes after them.", "atoms_in_the_cell": {"Al": 23, "B": 17, "N": 24, "O": 32, "Si": 4}, "density_g_per_cm3": 2.847, "youngs_modulus_gpa": 173.736, "mean_coordination": 3.841, "mean_bond_length_angstrom": 1.709, "formation_energy_ev_per_atom": -2.1, "bulk_modulus_gpa": 116.255, "shear_modulus_gpa": 69.443, "failures": [], "structure_from_the_learned_potential": {"cubic_cell_side_angstrom": 10.102, "positions_angstrom": {"Al": [[7.073, 8.765, 5.522], [8.518, 3.805, 5.5], [4.548, 8.45, 7.209], [8.096, 8.7, 0.821], [2.582, 0.201, 6.134], [3.939, 1.645, 3.914], [0.645, 6.471, 0.83], [9.29, 4.448, 7.959], [1.936, 9.575, 10.068], [7.892, 1.694, 0.728], [0.897, 8.648, 2.345], [0.141, 8.261, 5.436], [7.576, 5.189, 2.787], [0.082, 4.242, 2.76], [0.962, 1.632, 4.724], [4.98, 4.206, 2.56], [8.306, 1.354, 6.149], [5.184, 8.492, 0.213], [5.881, 5.841, 6.434], [2.079, 3.811, 9.329], [0.199, 1.667, 8.84], [2.91, 6.654, 9.428], [0.934, 1.734, 1.491]], "B": [[4.447, 4.508, 7.574], [2.541, 7.444, 6.551], [8.105, 4.468, 0.169], [0.872, 5.595, 6.102], [6.256, 9.011, 2.926], [5.757, 6.436, 0.964], [7.735, 6.847, 9.342], [8.008, 0.21, 3.337], [8.513, 6.25, 5.932], [7.248, 2.463, 3.575], [2.217, 6.315, 3.143], [3.48, 2.496, 1.122], [8.807, 7.794, 2.858], [0.44, 0.075, 7.373], [1.482, 3.227, 6.766], [2.959, 8.154, 4.309], [4.295, 0.063, 1.497]], "N": [[7.773, 1.47, 2.671], [6.814, 7.275, 0.318], [7.743, 9.053, 2.607], [3.246, 7.305, 7.774], [8.041, 3.232, 7.294], [7.302, 3.309, 9.964], [0.763, 3.315, 8.073], [1.215, 0.034, 1.531], [8.399, 5.538, 9.255], [2.256, 2.504, 0.473], [5.318, 9.292, 1.884], [1.228, 5.623, 2.416], [1.72, 4.4, 5.906], [7.596, 0.093, 9.924], [5.882, 5.683, 2.092], [1.3, 0.166, 8.502], [9.547, 7.734, 1.441], [6.887, 0.089, 6.889], [1.285, 6.939, 6.075], [4.445, 4.781, 6.172], [2.398, 7.796, 3.144], [0.769, 9.875, 6.002], [9.561, 5.332, 6.318], [3.25, 8.422, 5.6]], "O": [[7.335, 2.47, 4.946], [2.111, 2.09, 6.29], [5.815, 4.808, 8.044], [9.914, 8.362, 3.725], [6.538, 3.539, 3.061], [2.514, 0.751, 4.335], [8.783, 4.588, 1.412], [8.845, 4.334, 3.841], [3.174, 5.763, 4.001], [8.174, 6.712, 3.363], [1.582, 5.446, 9.748], [1.834, 7.782, 0.209], [9.701, 2.366, 5.492], [9.312, 0.749, 7.594], [8.059, 7.97, 8.511], [3.959, 1.325, 2.074], [0.768, 2.587, 3.058], [5.582, 8.887, 8.653], [3.799, 3.431, 3.877], [4.371, 3.476, 1.137], [5.04, 1.401, 5.212], [9.652, 2.024, 0.36], [8.208, 0.04, 4.715], [3.508, 4.262, 8.46], [4.092, 0.147, 7.144], [5.571, 2.253, 7.849], [4.464, 6.809, 0.302], [8.562, 7.631, 5.87], [5.906, 8.837, 4.203], [5.915, 7.576, 6.441], [7.379, 5.503, 5.661], [3.739, 9.771, 0.275]], "Si": [[5.414, 1.06, 6.738], [7.157, 9.438, 8.489], [6.73, 3.342, 8.322], [3.227, 4.536, 5.051]]}}, "structure_relaxed_by_dft": {"cubic_cell_side_angstrom": 10.096, "positions_angstrom": {"Al": [[7.07, 8.749, 5.524], [8.51, 3.8, 5.506], [4.542, 8.442, 7.2], [8.099, 8.699, 0.811], [2.596, 0.194, 6.093], [3.94, 1.636, 3.893], [0.653, 6.482, 0.825], [9.291, 4.44, 7.958], [1.945, 9.581, 10.067], [7.874, 1.702, 0.742], [0.912, 8.643, 2.349], [0.137, 8.258, 5.43], [7.572, 5.192, 2.81], [0.077, 4.251, 2.758], [0.97, 1.646, 4.705], [4.971, 4.232, 2.568], [8.305, 1.352, 6.143], [5.177, 8.495, 0.208], [5.875, 5.831, 6.43], [2.074, 3.812, 9.319], [0.164, 1.656, 8.841], [2.913, 6.652, 9.428], [0.935, 1.735, 1.494]], "B": [[4.439, 4.485, 7.559], [2.542, 7.436, 6.536], [8.087, 4.473, 0.178], [0.875, 5.591, 6.089], [6.246, 9.0, 2.922], [5.764, 6.431, 0.968], [7.74, 6.845, 9.337], [7.994, 0.216, 3.341], [8.507, 6.244, 5.924], [7.236, 2.473, 3.59], [2.224, 6.313, 3.13], [3.482, 2.518, 1.117], [8.806, 7.807, 2.859], [0.45, 0.061, 7.378], [1.474, 3.211, 6.756], [2.996, 8.141, 4.293], [4.29, 0.069, 1.49]], "N": [[7.754, 1.481, 2.681], [6.813, 7.27, 0.309], [7.737, 9.054, 2.601], [3.235, 7.296, 7.765], [8.044, 3.218, 7.306], [7.279, 3.315, 9.971], [0.759, 3.298, 8.064], [1.247, 0.04, 1.547], [8.396, 5.532, 9.251], [2.251, 2.514, 0.479], [5.3, 9.291, 1.891], [1.228, 5.625, 2.41], [1.711, 4.388, 5.895], [7.588, 0.103, 9.919], [5.882, 5.71, 2.117], [1.276, 0.178, 8.527], [9.551, 7.742, 1.438], [6.869, 0.087, 6.885], [1.291, 6.931, 6.05], [4.444, 4.759, 6.158], [2.412, 7.788, 3.138], [0.787, 9.855, 6.011], [9.556, 5.328, 6.317], [3.275, 8.414, 5.589]], "O": [[7.326, 2.469, 4.966], [2.115, 2.081, 6.263], [5.815, 4.801, 8.029], [9.917, 8.387, 3.724], [6.521, 3.559, 3.093], [2.511, 0.742, 4.31], [8.764, 4.591, 1.427], [8.841, 4.315, 3.849], [3.184, 5.748, 3.991], [8.196, 6.707, 3.378], [1.577, 5.448, 9.739], [1.84, 7.788, 0.205], [9.701, 2.361, 5.495], [9.296, 0.739, 7.58], [8.072, 7.981, 8.513], [3.977, 1.344, 2.063], [0.773, 2.593, 3.063], [5.579, 8.881, 8.644], [3.788, 3.415, 3.871], [4.369, 3.502, 1.142], [5.03, 1.38, 5.201], [9.637, 2.029, 0.372], [8.195, 0.042, 4.725], [3.507, 4.238, 8.453], [4.077, 0.149, 7.147], [5.564, 2.25, 7.843], [4.463, 6.802, 0.298], [8.556, 7.632, 5.867], [5.91, 8.802, 4.202], [5.917, 7.566, 6.448], [7.37, 5.488, 5.65], [3.745, 9.775, 0.256]], "Si": [[5.403, 1.055, 6.736], [7.154, 9.437, 8.485], [6.724, 3.343, 8.324], [3.22, 4.521, 5.043]]}}, "notes_on_the_results": {"known_limit": "Over the 6 cells of amorphous Al₅₂B₃₉Si₉ oxynitride with 43% N, 8 of the 103 B atoms have only two neighbours. The learned potential's fast quench often leaves such atoms, so boron's coordination here, and the properties that depend on it, needn't be a real glass's."}, "run_times": ["melt and quench on the learned potential PET-MAD-S 1.6 (with VASP's single points, to correct its pressure), 6 runs (100 to 102 atoms): 3,435 to 3,526 s each on 4 vCPUs (Intel Xeon).", "r²SCAN+rVV10 relaxation in VASP, 6 runs (100 to 102 atoms): 202 to 524 s each on 16 vCPUs (AMD EPYC, Intel Xeon).", "r²SCAN response to a field in VASP, 4 runs (100 to 102 atoms): 673 to 1,250 s each on 16 vCPUs (AMD EPYC).", "r²SCAN+rVV10 force constants in VASP, 4 runs (100 to 102 atoms): 754 to 1,051 s each on 16 vCPUs (AMD EPYC).", "r²SCAN+rVV10 elastic constants in VASP, 6 runs (100 to 102 atoms): 733 to 951 s each on 16 vCPUs (AMD EPYC, Intel Xeon).", "HSE06 levels in VASP, 4 runs (100 to 102 atoms): 105 to 126 s each on 16 vCPUs (AMD EPYC, Intel Xeon).", "r²SCAN optical spectrum in VASP, 4 runs (100 to 102 atoms): 297 to 592 s each on 16 vCPUs (AMD EPYC, Intel Xeon)."]}